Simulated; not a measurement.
{"material": "amorphous Al₄₆Hf₂₇Ti₂₇ oxide", "family": "amorphous high-κ oxides", "design": {"base": "Al", "second": "Hf", "second_percent": 27, "third": "Ti", "third_percent": 27, "fourth": null, "fourth_percent": 0, "nitrogen": 0}, "nominal_atomic_percent": {"Al": 16.61, "Hf": 9.75, "O": 63.9, "Ti": 9.75}, "method": "One cell of this glass, which learned potentials quenched from the melt and DFT then relaxed. One cell's values scatter about the glass's. Springs kept the hot anions from pairing. So fast a quench leaves more disorder than a real glass has, and the composition may really crystallise or unmix. VASP then calculated the cells in r²SCAN+rVV10 at one k-point, without spin. A cell counts as relaxed if no force is over 0.15 eV/Å. A learned potential proposes how the ions follow a strain or a field, and directions in which it slides are pinned. That can leave one cell's modulus a fifth too high. The moduli are Voigt's averages, an upper bound. Neighbours are counted within 1.32 times the cation's usual distance to its three nearest anions, and their means are over the cations. The mean bond length averages each kind of bond's median. The formation energy is from the elements' crystals and molecules, whose runs had their own cutoff and k-meshes, with no correction. The electrons' responses are plain r²SCAN's. The spectrum is of independent electrons on a finer mesh, with the empty bands raised by HSE06's shift. Tauc's line is fitted where α is 30,000 to 200,000 per cm, and no gap is given where it ends well below the cells' lowest transitions. The index is at 633 nm, from ε∞ in a finite field, with that spectrum's dispersion.", "check_against_measurements": {"summary": "Against measurements on dense films and bulk glasses of oxides and oxynitrides, this method's mean error, and its root-mean-square error in a change, were: density 1% low and 5% (45 cases); Young's modulus 18% low and 21% (29 cases); index 1% high and 3% (34 cases); dielectric constant κ 3% low and 37% (76 cases); Tauc gap 13% low and 23% (31 cases, and 1 with no value). Over amorphous materials of all sorts, they were 1% high and 2% for 50 bond lengths, and 1% high and 13% for 53 coordination numbers. No formation energy or thermal conductivity was compared.", "properties": {"density": {"bar": "met", "least_change_taken_as_resolved": "12%"}, "Young's modulus": {"bar": "missed, with an error in a change of 21% (23% among films), against a bar of 11% and 64% for predicting no change", "least_change_taken_as_resolved": "26%"}, "refractive index": {"bar": "missed, with an error in a change of 4.1% among films, against a bar of 3.5% and 19% for predicting no change", "least_change_taken_as_resolved": "7%"}, "dielectric constant κ": {"bar": "missed, with an error in a change of 37% (45% among films), against a bar of 15% and 90% for predicting no change", "least_change_taken_as_resolved": "57%"}, "Tauc gap": {"bar": "missed, with an error in a change of 23%, against a bar of 9% and 39% for predicting no change", "least_change_taken_as_resolved": "26%"}, "mean bond length": {"bar": "missed, with an error in a change of 2.7% among films, against a bar of 2% and 22% for predicting no change", "least_change_taken_as_resolved": "4%"}, "mean coordination number": {"bar": "missed, with an error in a change of 13% (15% among films), against a bar of 10% and 69% for predicting no change", "least_change_taken_as_resolved": "17%"}}}, "atoms_in_the_cell": {"Al": 16, "Hf": 9, "O": 62, "Ti": 10}, "density_g_per_cm3": 5.431, "youngs_modulus_gpa": 148.355, "mean_coordination": 5.4, "mean_bond_length_angstrom": 1.952, "formation_energy_ev_per_atom": -3.396, "static_dielectric_constant": 16.982, "refractive_index": 2.028, "tauc_gap_ev": 4.428, "bulk_modulus_gpa": 117.243, "shear_modulus_gpa": 57.542, "electronic_dielectric_constant": 3.971, "hse06_gap_between_levels_at_gamma_ev": 4.213, "failures": [], "structure_from_the_learned_potential": {"cubic_cell_side_angstrom": 10.271, "positions_angstrom": {"Al": [[5.133, 3.226, 2.935], [7.139, 1.222, 2.971], [2.344, 4.062, 3.973], [2.18, 6.955, 5.051], [9.264, 3.138, 7.341], [10.23, 5.913, 1.328], [0.25, 8.861, 2.892], [6.457, 5.744, 4.706], [4.914, 7.156, 9.694], [6.241, 1.177, 8.072], [6.728, 8.232, 7.032], [1.776, 6.527, 8.901], [9.237, 8.015, 9.283], [9.182, 0.866, 9.476], [5.973, 6.054, 1.956], [6.916, 9.467, 0.451]], "Hf": [[2.017, 9.395, 9.98], [2.768, 6.85, 1.874], [2.347, 1.593, 8.124], [4.719, 4.39, 7.729], [1.006, 9.185, 6.411], [4.802, 1.91, 0.205], [4.63, 1.832, 5.526], [9.133, 6.152, 6.32], [7.727, 5.479, 9.361]], "O": [[8.379, 2.545, 3.182], [3.303, 3.044, 6.815], [8.162, 5.073, 4.745], [1.468, 5.614, 0.228], [2.983, 8.865, 1.52], [2.964, 5.439, 8.002], [0.692, 0.785, 9.428], [9.425, 9.731, 6.625], [7.16, 9.831, 2.193], [8.981, 8.216, 3.429], [7.087, 5.069, 1.017], [9.493, 4.624, 2.314], [3.082, 7.579, 9.631], [7.42, 7.291, 5.635], [5.533, 5.073, 6.094], [5.841, 1.93, 3.917], [10.145, 0.629, 3.245], [0.768, 3.012, 7.811], [1.298, 9.299, 4.318], [7.592, 0.132, 4.536], [6.174, 0.503, 9.779], [5.412, 8.853, 5.699], [10.244, 4.477, 5.854], [8.794, 3.87, 9.977], [0.43, 7.265, 5.597], [3.264, 0.693, 9.884], [8.299, 4.64, 7.573], [5.642, 2.798, 8.774], [6.354, 7.147, 3.309], [0.53, 5.784, 7.827], [6.492, 2.488, 1.584], [2.309, 4.915, 2.471], [3.153, 3.148, 9.448], [0.676, 8.091, 8.884], [9.021, 2.353, 5.716], [7.05, 9.932, 7.401], [8.148, 7.267, 8.053], [5.71, 5.664, 8.971], [6.454, 1.894, 6.426], [3.517, 0.357, 4.666], [4.482, 6.208, 1.026], [0.739, 7.22, 2.229], [1.439, 0.98, 6.143], [0.96, 2.941, 4.057], [2.237, 1.009, 2.525], [8.522, 9.5, 9.838], [4.41, 0.715, 7.363], [3.206, 7.314, 3.69], [4.778, 0.55, 1.876], [2.337, 9.763, 7.904], [6.299, 7.832, 0.344], [2.782, 7.925, 6.372], [8.449, 1.729, 8.151], [5.745, 4.829, 3.281], [5.231, 8.081, 8.106], [1.125, 2.828, 1.054], [8.989, 1.58, 0.842], [2.313, 5.215, 5.294], [3.764, 3.123, 4.161], [0.543, 9.586, 1.22], [9.127, 6.649, 0.131], [4.039, 3.26, 1.525]], "Ti": [[0.389, 1.165, 1.554], [8.185, 3.513, 1.354], [4.175, 9.068, 6.916], [7.376, 8.63, 3.809], [1.445, 1.062, 4.29], [3.57, 10.065, 2.822], [2.425, 3.905, 0.737], [8.118, 0.718, 6.186], [1.571, 4.498, 6.961], [9.335, 3.647, 4.261]]}}, "structure_relaxed_by_dft": {"cubic_cell_side_angstrom": 10.237, "positions_angstrom": {"Al": [[5.116, 3.21, 2.927], [7.122, 1.206, 2.965], [2.318, 4.025, 3.942], [2.175, 6.948, 5.019], [9.237, 3.134, 7.309], [10.195, 5.901, 1.326], [0.232, 8.85, 2.907], [6.421, 5.737, 4.673], [4.885, 7.127, 9.648], [6.218, 1.178, 8.044], [6.712, 8.208, 7.006], [1.767, 6.502, 8.858], [9.212, 7.999, 9.226], [9.168, 0.867, 9.444], [5.949, 6.048, 1.931], [6.9, 9.427, 0.445]], "Hf": [[2.019, 9.387, 9.947], [2.756, 6.836, 1.859], [2.338, 1.591, 8.1], [4.705, 4.376, 7.703], [0.996, 9.102, 6.5], [4.794, 1.915, 0.204], [4.623, 1.837, 5.517], [9.087, 6.126, 6.283], [7.707, 5.473, 9.328]], "O": [[8.361, 2.523, 3.156], [3.282, 3.048, 6.778], [8.124, 5.056, 4.71], [1.449, 5.615, 0.226], [2.959, 8.85, 1.51], [2.955, 5.43, 7.97], [0.695, 0.754, 9.293], [9.372, 9.664, 6.598], [7.145, 9.804, 2.177], [8.934, 8.166, 3.422], [7.078, 5.064, 1.013], [9.483, 4.607, 2.313], [3.06, 7.554, 9.609], [7.378, 7.262, 5.607], [5.502, 5.064, 6.062], [5.812, 1.899, 3.898], [10.086, 0.571, 3.299], [0.767, 3.019, 7.768], [1.289, 9.239, 4.359], [7.564, 0.131, 4.52], [6.149, 0.494, 9.749], [5.405, 8.846, 5.649], [10.206, 4.455, 5.82], [8.793, 3.872, 9.947], [0.431, 7.226, 5.586], [3.246, 0.712, 9.87], [8.269, 4.624, 7.545], [5.642, 2.8, 8.747], [6.302, 7.143, 3.281], [0.522, 5.759, 7.794], [6.462, 2.487, 1.579], [2.272, 4.906, 2.457], [3.164, 3.157, 9.399], [0.674, 8.094, 8.765], [8.991, 2.345, 5.688], [7.019, 9.906, 7.377], [8.117, 7.252, 8.011], [5.689, 5.65, 8.934], [6.45, 1.903, 6.398], [3.488, 0.35, 4.692], [4.451, 6.152, 1.0], [0.735, 7.216, 2.225], [1.42, 0.942, 6.188], [0.955, 2.881, 4.035], [2.221, 0.964, 2.56], [8.497, 9.472, 9.798], [4.411, 0.741, 7.353], [3.212, 7.333, 3.67], [4.757, 0.539, 1.875], [2.406, 9.711, 7.891], [6.266, 7.792, 0.35], [2.786, 7.883, 6.359], [8.423, 1.725, 8.119], [5.727, 4.817, 3.254], [5.214, 8.05, 8.063], [1.135, 2.794, 1.037], [8.968, 1.578, 0.835], [2.295, 5.202, 5.246], [3.751, 3.113, 4.151], [0.52, 9.595, 1.222], [9.114, 6.648, 0.12], [4.006, 3.24, 1.534]], "Ti": [[0.363, 1.178, 1.646], [8.16, 3.502, 1.348], [4.165, 9.052, 6.876], [7.333, 8.606, 3.803], [1.46, 0.986, 4.35], [3.577, 9.999, 2.836], [2.419, 3.896, 0.721], [8.102, 0.718, 6.172], [1.582, 4.489, 6.918], [9.314, 3.638, 4.238]]}}, "run_times": ["melt and quench on the learned potential PET-MAD-S 1.6 (with VASP's single points, to correct its pressure), 6 runs (97 to 102 atoms): 2,945 to 9,471 s each on 4 vCPUs (AMD EPYC, Intel Xeon).", "r²SCAN+rVV10 relaxation in VASP, 6 runs (97 to 102 atoms): 522 to 3,463 s each on 16 vCPUs (AMD EPYC, Intel Xeon).", "r²SCAN response to a field in VASP, 4 runs (97 to 102 atoms): 1,042 to 2,124 s each on 16 vCPUs (AMD EPYC, Intel Xeon).", "r²SCAN+rVV10 force constants in VASP, 4 runs (97 to 102 atoms): 422 to 1,188 s each on 16 vCPUs (AMD EPYC, Intel Xeon).", "r²SCAN+rVV10 elastic constants in VASP, 6 runs (97 to 102 atoms): 854 to 2,165 s each on 16 vCPUs (AMD EPYC, Intel Xeon).", "HSE06 levels in VASP, 4 runs (97 to 102 atoms): 171 to 273 s each on 16 vCPUs (AMD EPYC, Intel Xeon).", "r²SCAN optical spectrum in VASP, 4 runs (97 to 102 atoms): 605 to 858 s each on 16 vCPUs (AMD EPYC)."]}